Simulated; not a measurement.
{"formula": "SrAuZn2Si", "space_group": "I4mm", "property": "relaxed structure and formation energy", "method": {"name": "r²SCAN", "program": "our DFT code", "known_error": "On alloys and other crystals with few anions or none in our tests, it missed measured formation enthalpies by 0.05 eV per atom and volumes by 1.5% on average. Its competing phases and elements may have used one too. Put on one zero, their energies agreed within 0.13 meV per atom in nine of ten, but about one magnetic run in fifty ended in another state."}, "notes": ["A learned potential took the relaxation's first steps, and DFT finished it. No distortion of lower symmetry was looked for, except any that an order of spins or orbitals brings, so the crystal may be unstable against one.", "The values with spin–orbit coupling rest on a further run, with no atom moved. All the others leave it out. In our tests on six compounds, our DFT code and VASP differed by 0.01 eV per atom on average in the coupling's effect on the formation energy.", "The hull is built from a list of measured and predicted phases of these elements, in the same method. Most of those were relaxed by a learned potential and then loosely by DFT, which in a few left the potential's cell as it was.", "In our tests the cohesive energies of 22 transition metals missed by 0.4 eV per atom on average, and a compound carries its elements' errors in proportion.", "The states at the Fermi level are averaged over about 0.1 eV.", "The formation energy is relative to fcc Sr (ferromagnetic in r²SCAN, unlike the real metal; the moments lower that metal by about 8 meV per Sr atom), fcc Au, hcp Zn and diamond Si.", "Our list of phases has no other structure of this formula, so none was compared."], "structure": {"cell": {"a": 4.265, "c": 10.922}, "sites": [["Sr", "2a", 0, 0, 0], ["Au", "2a", 0, 0, 0.3876], ["Zn", "4b", 0, 0.5, 0.2416], ["Si", "2a", 0, 0, 0.6177]], "relaxed_in": "r²SCAN", "before_relaxation": {"source": "a calculated one from the Open Quantum Materials Database", "space_group": "I4mm", "cell": {"a": 4.296, "c": 11.018}, "sites": [["Sr", "2a", 0, 0, 0], ["Au", "2a", 0, 0, 0.3875], ["Zn", "4b", 0, 0.5, 0.2405], ["Si", "2a", 0, 0, 0.6163]]}}, "values": {"formation_energy_eV_per_atom": -0.495, "energy_above_hull_meV_per_atom": 2, "cohesive_energy_eV_per_atom": 3.06, "band_gap_eV": 0.0, "states_at_fermi_level_per_eV_per_atom": 0.29, "unenhanced_sommerfeld_coefficient_mJ_per_K2_per_mol_of_atoms": 0.68, "density_g_per_cm3": 7.41, "volume_Å3_per_atom": 19.87, "magnetic_order": "none", "formation_energy_with_spin_orbit_eV_per_atom": -0.506, "band_gap_with_spin_orbit_eV": 0.0, "states_at_fermi_level_with_spin_orbit_per_eV_per_atom": 0.29, "dimensions_of_bonding": 3, "is_polar": true, "nearest_neighbours_Å": {"Au–Si": 2.51, "Zn–Si": 2.53, "Sr–Au": 3.26}, "neighbours": {"Sr": "4 Au at 3.26 Å, 4 Si at 3.28 Å and 8 Zn (4 at 3.39 and 4 at 3.54 Å)", "Au": "1 Si at 2.51 Å, 4 Zn at 2.66 Å and 4 Sr at 3.26 Å", "Zn": "2 Si at 2.53 Å, 2 Au at 2.66 Å, 4 Zn at 3.02 Å and 4 Sr (2 at 3.39 and 2 at 3.54 Å)", "Si": "1 Au at 2.51 Å, 4 Zn at 2.53 Å and 4 Sr at 3.28 Å"}, "lowest_mixture_of_other_formulas": [{"formula": "Sr2AuSi3", "space_group": "Fmmm", "share_of_atoms": 0.4, "formation_energy_eV_per_atom": -0.692, "structure_is_from": "OQMD"}, {"formula": "SrAu4Zn9", "space_group": "I4/mcm", "share_of_atoms": 0.21, "formation_energy_eV_per_atom": -0.346, "structure_is_by_analogy": true}, {"formula": "Sr4Zn51", "space_group": "R-3", "share_of_atoms": 0.207, "formation_energy_eV_per_atom": -0.219, "structure_is_from": "the Materials Project"}, {"formula": "SrAu2Zn2", "space_group": "I4/mmm", "share_of_atoms": 0.183, "formation_energy_eV_per_atom": -0.558, "structure_is_from": "OQMD"}], "energy_above_that_mixture_meV_per_atom": 2}, "notes_on_the_results": {"notes": ["No lower state came from starting with parallel spins."]}, "run_times": {"relaxation_and_ground_state": ["The learned potential PET-MAD, first guess at the structure, which DFT may not use (5 atoms): 11 s on 4 vCPUs (AMD EPYC).", "Our DFT code, r²SCAN single point, 5 runs (5 atoms): from 9 s (400 k-points, light settings) to 14 s (864 k-points) on 4 vCPUs (AMD EPYC), summing to 58 s.", "Our DFT code, r²SCAN relaxation, 2 runs (5 atoms): 13 s (400 k-points, 5 steps) and 24 s (864 k-points, 6 steps) on 4 vCPUs (AMD EPYC).", "Our DFT code, r²SCAN single point with band energies (5 atoms, 512 k-points, bands at 187 k-points): 22 s on 4 vCPUs (AMD EPYC).", "Our DFT code, r²SCAN single point with density of states (5 atoms, 243 k-points, 1,944-point k-mesh for the density of states): 17 s on 4 vCPUs (AMD EPYC).", "Our DFT code, r²SCAN+SOC single point with density of states (5 atoms, 243 k-points, 1,944-point k-mesh for the density of states): 17 s on 16 vCPUs (AMD EPYC).", "Together these used 14 vCPU-minutes."]}}